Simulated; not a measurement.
{"formula": "MgCrV(PO4)2F2", "space_group": "P1", "property": "band gap", "method": {"name": "HSE06, without phonons or spin–orbit coupling", "program": "dft", "known_error": "In our tests on 44 magnetic insulators of 3d metals, HSE06 missed the measured gap, mostly an edge of absorption, by 0.7 eV on average, and was usually too wide."}, "notes": ["Excitations within a partly filled d shell can absorb light far below this gap.", "Coordinates of k are in the reciprocal axes of the conventional cell.", "The remaining notes are on the crystal's structure and ground state.", "r²SCAN+U can choose the wrong magnetic order, or give one to a crystal that really has none."], "caution": "The crystal's structure or ground state is in some doubt; see the notes after the results.", "structure": {"cell": {"a": 5.166, "b": 5.325, "c": 7.233, "alpha": 107.34, "beta": 108.83, "gamma": 97.82}, "sites": [["Mg", "1a", 0, 0, 0], ["Cr", "1a", 0.2669, 0.6081, 0.6738], ["V", "1a", 0.2713, 0.6195, 0.1935], ["P", "1a", 0.5801, 0.2586, 0.9411], ["P", "1a", 0.9351, 0.9739, 0.422], ["O", "1a", 0.0242, 0.8369, 0.5816], ["O", "1a", 0.1062, 0.9259, 0.2744], ["O", "1a", 0.3585, 0.2667, 0.0442], ["O", "1a", 0.5359, 0.4222, 0.8007], ["O", "1a", 0.5786, 0.9569, 0.8346], ["O", "1a", 0.6272, 0.8459, 0.2657], ["O", "1a", 0.8893, 0.3612, 0.1059], ["O", "1a", 0.9704, 0.2751, 0.5273], ["F", "1a", 0.141, 0.6836, 0.9134], ["F", "1a", 0.3952, 0.548, 0.4525]], "relaxed_in": "r²SCAN+U (U = 1 eV on Cr and 1 eV on V)", "starting_structure": "a calculated one from the Materials Project"}, "values": {"band_gap_eV": 3.28, "gap_type": "direct", "valence_top_at": "zone-boundary point k = (0, 0.5, 0)", "conduction_bottom_at": "zone-boundary point k = (0, 0.5, 0)", "least_direct_gap_eV": 3.28, "sizes_of_the_largest_moments_within_atomic_spheres_μB": {"Cr": 2.39, "V": 1.49}}, "ground_state": {"method": "r²SCAN+U", "program": "dft", "energy_above_hull_meV_per_atom": 42, "band_gap_eV": 1.61, "magnetic_order": "ferromagnetic", "kind_of_order_is_decided_in_this_method": false}, "notes_on_the_results": {"notes": ["Both edges belong to the majority spin.", "The remaining notes are on the crystal's structure and ground state.", "The magnetic order is undecided, since the lowest states are too close to rank with confidence.", "The gap depends on the order: in r²SCAN+U and on the same k-points, another state, with opposed spins and no net moment, has a gap that is 0.06 eV wider."]}, "run_times": {"this_property": ["HSE06 single point with band energies (15 atoms, 45 k-points, bands at 8 k-points, spin-polarised): 66 s on 16 vCPUs (AMD EPYC)."]}}